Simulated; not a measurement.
{"formula": "Ca5YAg6", "space_group": "Cmmm", "property": "orbital make-up of the electronic states", "method": {"name": "r²SCAN, with Löwdin's projections of the states", "program": "our DFT code", "known_error": "In our tests on 61 crystals, our DFT code and VASP agreed within 0.05 eV on a centre and 1 point on a share nine times in ten, but another choice of orbitals often changes a share by 10 to 60% of itself, and typically moves a centre by 0.1 eV, or by 0.3 for an early metal's d and 0.7 for a metal's p."}, "notes": ["Our DFT code projects the states on free atoms' orbitals, made orthogonal by Löwdin's method, and our own script averages over energy, so counts and shares are approximate.", "A shell's centre is the mean energy of the middle 80% of its filled states, over all its element's atoms, and its marks are the means around their 10% and 90% points. Its count includes its share of the bonds, so a formally empty shell has one too.", "Energies are from the Fermi level, and states are counted down to −12 eV, or −17 for Y 4d. A shell may have gaps between its marks, so its centre is a mean and needn't be a level. Weight in a distant band can pull a mark far out, and the centre too.", "Densities of states are of both spins, and are converged to about 5%, except beside narrow peaks and in dips. Those at the Fermi level are averaged over about 0.1 eV, so beside a steep edge they take in its tail.", "The empty d shell of Ca is projected on for the shares, and not for the counts.", "The d shells of Ca and Y are wide enough to take in part of the neighbours' states, so their weight in the filled states and at the Fermi level can be too high."], "caution": "Some of these results are doubtful; see the notes after them.", "structure": {"cell": {"a": 5.198, "b": 15.642, "c": 7.301}, "sites": [["Ca", "2a", 0, 0, 0], ["Ca", "4i", 0, 0.3343, 0], ["Ca", "4j", 0, 0.3315, 0.5], ["Y", "2d", 0, 0, 0.5], ["Ag", "4l", 0, 0.5, 0.2683], ["Ag", "8n", 0, 0.1613, 0.2534]], "relaxed_in": "r²SCAN", "starting_structure": "a calculated one from the Alexandria database"}, "values": {"filled_shells": {"Y 4d": {"electrons_per_atom": 2.4, "centre_eV": -1.63, "lower_mark_eV": -5.2, "upper_mark_eV": -0.1}, "Ag 4d": {"electrons_per_atom": 9.9, "centre_eV": -5.05, "lower_mark_eV": -5.3, "upper_mark_eV": -4.7}}, "states_at_the_fermi_level_per_eV_per_atom": 0.74, "mean_states_per_eV_per_atom_in_ranges_from_the_fermi_level": {"−1.5 to 0 eV": 0.39, "−0.3 to 0 eV": 0.73, "0 to 0.3 eV": 0.69, "0 to 1.5 eV": 0.62}, "shares_at_the_fermi_level_percent": {"Ca 3d": 38, "Y 4d": 18, "Ag 4d": 3, "the rest": 41}, "states_at_the_fermi_level_per_eV_per_atom_of_its_element": {"Ca 3d": 0.69, "Y 4d": 1.64, "Ag 4d": 0.04}}, "ground_state": {"method": "r²SCAN", "program": "our DFT code", "energy_above_hull_meV_per_atom": 27, "magnetic_order": "none"}, "notes_on_the_results": {"notes": ["Within 1.5 eV of the Fermi level the density of states, per eV and atom and averaged over about 0.1 eV, is highest (0.75) at −0.05 eV. Within 1.5 eV of the Fermi level it is lowest (0.21) at −1.25 eV.", "The rest of the states lies in shells that aren't named, such as most elements' outer s, or in no orbital, as between the atoms. At the Fermi level it is so large that the named shells are a poor description. Most metals' empty p shells aren't projected on, so their neighbours' counts and shares take in part of that weight."]}, "run_times": {"this_property": ["Our DFT code, r²SCAN single point with density of states, 2 runs (12 atoms, 245 k-points, 1,521-point k-mesh for the density of states): 32 to 49 s each on 16 vCPUs (AMD EPYC).", "Of these, the runs added for the analysis of the shells (methods run: r²SCAN) used 8.5 vCPU-minutes.", "Of these, the runs added for the analysis of the Fermi level (methods run: r²SCAN) used 13 vCPU-minutes.", "A calculation may also rest on runs that weren't added for it."]}}